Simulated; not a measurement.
{"formula": "FeNi2CuN", "space_group": "P4/mmm", "property": "magnetic moments under pressure", "method": {"name": "r²SCAN, from cells of slightly less and more volume with the shape and atoms relaxed, at 0 K", "program": "dft", "known_error": "In our tests of r²SCAN on three strongly magnetic metals, the net moment's fall with pressure was within 12% of the measured one in two of them, but three times too small in YFe₂, and in 29 crystals whose d ln m/d ln V was 1 or more, another meta-GGA found no magnetic order in half, and typically differed by a factor of two in the rest."}, "notes": ["The remaining notes are on the crystal's structure and ground state.", "r²SCAN can give a metal moments that are too large, or that the real one lacks, and can choose the wrong order."], "caution": "Some of these results are doubtful; see the notes after them.", "values": {"log_moment_slope_with_log_volume": 0.65, "hydrostatic_bulk_modulus_GPa": 203}, "structure": {"cell": {"a": 3.726, "c": 3.762}, "sites": [["Fe", "1a", 0, 0, 0], ["Ni", "2e", 0, 0.5, 0.5], ["Cu", "1c", 0.5, 0.5, 0], ["N", "1b", 0, 0, 0.5]], "relaxed_in": "r²SCAN", "starting_structure": "a calculated one from the Alexandria database"}, "ground_state": {"method": "r²SCAN", "program": "dft", "energy_above_hull_meV_per_atom": 55, "magnetic_order": "antiferromagnetic", "kind_of_order_is_decided_in_this_method": false}, "notes_on_the_results": {"notes": ["With 2% less and more volume (steps of 0.02 in ln V), and the shape and atoms relaxed, in the same magnetic order, the pressure changes by +4.26 and −3.88 GPa, which is a bulk modulus of 203 GPa. Each 1% of volume changes a by 0.32% and c by 0.35%.", "The integral of the spin density's size, which is 0.62 μB per atom, changes by −1.33% when squeezed and by +1.28% when stretched, so d ln m/d ln V is 0.65.", "Its elastic constants didn't settle whether the structure is mechanically stable, and these results are for it with its symmetry kept.", "The remaining notes are on the crystal's structure and ground state.", "The magnetic order is undecided, since the lowest states are too close to rank with confidence."]}, "run_times": {"this_property": ["r²SCAN relaxation in a fixed cell, 5 runs (10 atoms, 882 k-points, spin-polarised, 1 step): 10 to 23 s each on 16 vCPUs, summing to 79 s."]}}